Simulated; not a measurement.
{"formula": "K3Mo2Cl9", "space_group": "P6_3/m", "property": "relaxed structure and formation energy", "method": {"name": "r²SCAN+U+rVV10 (U = 2.7 eV on Mo)", "program": "dft", "known_error": "On oxides and halides with a U in our tests, it missed measured formation enthalpies by 0.03 eV per atom and volumes by 2% on average. Its competing phases and elements may have used any of our builds. Put on one zero, their energies agreed within 0.13 meV per atom in nine of ten, but about one magnetic run in fifty ended in another state."}, "notes": ["A learned potential took the relaxation's first steps, and DFT finished it. No distortion of lower symmetry was looked for, except any that an order of spins or orbitals brings, so the crystal may be unstable against one.", "The hull is built from a list of measured and predicted phases of these elements, in the same method. Most of those were relaxed by a learned potential and then loosely by DFT, which in a few left the potential's cell as it was.", "The energies of the metals with a U, and of O₂, F₂ and Cl₂, each have a shift that is fitted to measured formation enthalpies.", "A label such as K1 counts that element's sites, in the structure's order.", "The formation energy is relative to bcc K, Mo's fitted energy and Cl₂'s fitted energy.", "r²SCAN+U+rVV10 can choose the wrong magnetic order, or give one to a crystal that really has none."], "caution": "Some of these results are doubtful; see the notes after them.", "structure": {"cell": {"a": 6.967, "c": 17.639}, "sites": [["K", "2a", 0, 0, 0.25], ["K", "4f", "1/3", "2/3", 0.0611], ["Mo", "4f", "1/3", "2/3", 0.6616], ["Cl", "6h", -0.0046, 0.4574, 0.25], ["Cl", "12i", 0.1245, 0.3378, 0.5868]], "relaxed_in": "r²SCAN+U+rVV10 (U = 2.7 eV on Mo)", "before_relaxation": {"source": "a measured one from the Crystallography Open Database", "space_group": "P6_3/m", "cell": {"a": 7.099, "c": 16.623}, "sites": [["K", "2a", 0, 0, 0.25], ["K", "4f", "1/3", "2/3", 0.0677], ["Mo", "4f", "1/3", "2/3", 0.6741], ["Cl", "6h", 0.013, 0.459, 0.25], ["Cl", "12i", 0.137, 0.349, 0.5917]]}}, "values": {"formation_energy_eV_per_atom": -1.73, "energy_above_hull_meV_per_atom": 16, "band_gap_eV": 3.67, "gap_is_direct": true, "least_direct_gap_eV": 3.67, "density_g_per_cm3": 2.81, "volume_Å3_per_atom": 26.49, "magnetic_order": "antiferromagnetic", "kind_of_order_is_decided_in_this_method": true, "net_moment_μB_per_formula_unit": 0.0, "dimensions_of_bonding": 3, "is_polar": false, "nearest_neighbours_Å": {"Mo–Cl": 2.4, "K–Cl": 3.2}, "neighbours": {"K1": "12 Cl (3 at 3.20, 6 at 3.54 and 3 at 3.76 Å) [KCl₁₂ anticuboctahedron]", "K2": "12 Cl (6 at 3.21 to 3.29 and 6 at 3.82 to 3.92 Å) and 1 Mo at 3.93 Å [KCl₁₂ cuboctahedron]", "Mo": "6 Cl (3 at 2.40 and 3 at 2.54 Å) and 1 Mo at 3.12 Å [MoCl₆ octahedron, angles 86 to 93°]", "Cl1": "2 Mo at 2.54 Å (76° apart) and 4 K (1 at 3.20, 1 at 3.76 and 2 at 3.92 Å)", "Cl2": "1 Mo at 2.40 Å and 4 K at 3.21 to 3.82 Å"}, "lowest_mixture_of_other_formulas": [{"formula": "K3MoCl6", "space_group": "P2_1/c", "share_of_atoms": 0.714, "formation_energy_eV_per_atom": -1.921, "structure_is_from": "the Materials Project"}, {"formula": "MoCl3", "space_group": "C2/m", "share_of_atoms": 0.286, "formation_energy_eV_per_atom": -1.308, "structure_is_from": "the Materials Project"}], "energy_above_that_mixture_meV_per_atom": 16}, "measured": ["Measured at an unlisted temperature: a = 7.099 Å and c = 16.623 Å (Stranger et al., Journal of Solid State Chemistry 69, 162, 1987; COD 1530834). The relaxed volume is 2.2% larger. In the measured cell, the relaxed fractional coordinates put every atom within 0.21 Å of its measured place. One Mo atom's nearest Mo in the measured crystal lies at 2.52 Å, and in the relaxed one those two lie 3.12 Å apart. Either the calculation or the measurement may be at fault, since published coordinates are often much less sure than the cell.", "Measured: volume 25.91 Å³/atom (diffraction)."], "notes_on_the_results": {"notes": ["In a separate calculation of its elastic constants at 0 K, a strain lowered the structure's energy, so it came out mechanically unstable. These values are for it undistorted.", "Its cell's c ends 6% longer than in the measured structure from which it began, which is beyond the usual error.", "Through its 6 Cl, Mo shares a face with 1 Mo. That count leaves out K.", "Another structure of this formula, one built by analogy with a form of Rb₃Mo₂Cl₉, in space group P6_3/mmc, lies 3 meV per atom above the crystal, which counts as a tie, and has nearly the same volume.", "Occupations of the d shells' natural orbitals, out of 1 for each spin, with U = 2.7 eV on Mo: Mo, majority 0.99 × 2, 0.97, 0.36 × 2 and minority 0.29 × 2, 0.13, 0.10 × 2.", "The band gap is direct, at M.", "A U works against bonds between atoms of Mo or W, and favours moments in their place. In our tests the U stretched the Mo–Mo pairs of four halides 0.6 to 0.7 Å beyond their measured lengths, which r²SCAN alone missed by 0.2 to 0.3. It stretched two other crystals' by 0.2, and left several as they were. In this crystal, atoms of Mo or W have moments, and their polyhedra share edges or faces. Not all such neighbours really bond. But if these do, their moments, their couplings and the gap may be false, and a form with shorter bonds may be more stable.", "The gap in r²SCAN+U+rVV10 may be too narrow, but a U on Mo or W can also open a gap in a crystal that is really a metal."]}, "run_times": {"relaxation_and_ground_state": ["r²SCAN+U+rVV10 single point, 19 runs (spin-polarised): from 13 s (28 atoms, 32 k-points, light settings) to 71 s (56 atoms, 54 k-points) on 16 vCPUs (AMD EPYC), summing to 11 min.", "r²SCAN+U+rVV10 search for the lowest filling of the orbitals (28 atoms, 4 k-points, spin-polarised, light settings): 8.1 min on 4 vCPUs (AMD EPYC).", "r²SCAN+U+rVV10 relaxation, 5 runs (spin-polarised): from 20 s (28 atoms, 32 k-points, 2 steps) to 63 s (56 atoms, 8 k-points, 6 steps) on 16 vCPUs (AMD EPYC), summing to 3.2 min.", "r²SCAN+U+rVV10 single point (28 atoms, 32 k-points, light settings): 36 s on 4 vCPUs (AMD EPYC).", "r²SCAN+U+rVV10 single point, 4 runs (spin-polarised, light settings): from 29 s (28 atoms, 50 k-points) to 2.5 min (56 atoms, 36 k-points) on 16 vCPUs (AMD EPYC), summing to 4.7 min.", "r²SCAN+U+rVV10 single point, 2 runs (28 atoms, spin-polarised): 14 s (32 k-points) and 17 s (81 k-points) on 16 vCPUs (AMD EPYC).", "r²SCAN+U+rVV10 relaxation (28 atoms, 32 k-points, spin-polarised, 6 steps): 31 s on 16 vCPUs (AMD EPYC).", "r²SCAN+U+rVV10 single point with band energies, 2 runs (28 atoms, 108 k-points, spin-polarised): 55 s (bands at 7 k-points) and 84 s (bands at 30 k-points) on 16 vCPUs (AMD EPYC).", "Together these used 6.4 vCPU-hours."]}}